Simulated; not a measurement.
{"material": "amorphous Zr₀.₆Ge₀.₄O₂ on 4H-SiC", "family": "amorphous insulators on GaN and silicon carbide", "design": {"channel": "4H-SiC", "host": "Zr", "guest": "Ge", "share": 0.4, "nitrogen": 0}, "what": "one periodic stack of amorphous Zr₀.₆Ge₀.₄O₂ and 4H-SiC(0001), with two interfaces", "formula": "Zr20C120Ge13H24O78Si120", "method": "Quenched from the melt with the learned potential PET-MAD, and partly relaxed in r²SCAN with the channel's inner planes held. The barriers use this stack's line-up, HSE06 edges for the channel, and dielectric-dependent PBE0 edges for the vibrating glass. The channel is two mirrored halves, whose backs are capped with hydrogen and face each other across a gap.", "check_against_measurements": {"summary": "Barriers for holes were compared with 18 photoemission values from three groups, mostly of simple oxides on GaN. A change of insulator within one group's values was 0.63 eV off, against 1.03 eV for predicting no change, but among the metal oxides alone it was hardly better than predicting no change. Barriers for electrons failed the same check (1.6 eV off, no better than no change), and oxynitrides, the interface's own dipole and the other properties are unchecked.", "properties": {"barrier for holes": {"bar": "missed, with an error in a change of 0.63 eV, where 0.5 was allowed and predicting no change gives 1.03", "least_change_taken_as_resolved": "0.65 eV"}}, "failed": {"barrier for electrons": "an error in a change of 1.63 eV, against a bar of 0.50 and 1.60 for predicting no change"}}, "known_limit": "Against 12 measured cases on GaN and SiC, ten of this method's conduction edges were within about 0.8 eV, as often high as low. MgO's was about 3 eV too low, and that of an oxide of Al and Ti 1.5 eV too high. So a change in the barrier for electrons between insulators was no better than predicting none.", "caveats": ["By our own rule, a cell is partly crystallised if its cations' strongest Bragg peak is over half a perfect crystal's. Glassy ones have 0.15 to 0.4 of it, and some lie between.", "The hybrid's gaps of these glasses can miss those of real films by about 2 eV either way. Silica's is 9.9 eV against a measured 8.9 (Afanas'ev and Stesmans, 2000), and MgO's barriers on GaN are 2.3 eV for holes and 0.1 for electrons, against a measured 1.2 and 2.8 (Supardan and colleagues, 2019)."], "quench_ps": 13.8, "partly_crystallised": false, "strongest_bragg_peak_of_the_cations": 0.381, "barriers_ev": {"electrons": 0.08, "holes": 2.905}, "r2scan_gap_at_one_k_point_ev": 2.462, "largest_force_left_ev_angstrom": 0.076, "structure_from_learned_potential": {"lattice_angstrom": [[9.228, 5.328, 0.0], [-9.228, 5.328, 0.0], [0.0, 0.0, 44.819]], "sites_fractional": [["Si", 0.0011, 0.5039, 0.6112], ["Si", 0.168, 0.8353, 0.6126], ["Si", 0.0008, 0.0006, 0.6111], ["Si", 0.1621, 0.3314, 0.6121], ["Si", 0.3327, 0.6673, 0.6129], ["Si", 0.3315, 0.1643, 0.6123], ["Si", 0.5031, 0.5018, 0.6131], ["Si", 0.6695, 0.8316, 0.6119], ["Si", 0.5035, 0.0007, 0.6135], ["Si", 0.6662, 0.3283, 0.6104], ["Si", 0.8297, 0.6652, 0.61], ["Si", 0.8344, 0.1683, 0.6094], ["C", 0.1677, 0.6692, 0.5976], ["C", 0.3354, 0.9994, 0.5983], ["C", 0.1665, 0.1671, 0.5974], ["C", 0.333, 0.4989, 0.5995], ["C", 0.5015, 0.8329, 0.5989], ["C", 0.4993, 0.3328, 0.5987], ["C", 0.6651, 0.6658, 0.5965], ["C", 0.8342, 0.9998, 0.5972], ["C", 0.6663, 0.1637, 0.5965], ["C", 0.8326, 0.4993, 0.597], ["C", 0.0003, 0.8334, 0.5982], ["C", 0.0003, 0.3367, 0.5969], ["Si", 0.1671, 0.6675, 0.5556], ["Si", 0.3338, 0.9996, 0.5559], ["Si", 0.1667, 0.1669, 0.5554], ["Si", 0.3333, 0.4998, 0.5563], ["Si", 0.5001, 0.8333, 0.5561], ["Si", 0.4995, 0.3334, 0.5559], ["Si", 0.6658, 0.6663, 0.555], ["Si", 0.8333, 0.9996, 0.5552], ["Si", 0.6661, 0.1657, 0.5549], ["Si", 0.8332, 0.4997, 0.5551], ["Si", 0.0004, 0.8336, 0.5555], ["Si", 0.0003, 0.3343, 0.5551], ["C", 0.1667, 0.5, 0.5413], ["C", 0.3333, 0.8333, 0.5413], ["C", 0.1667, 1.0, 0.5413], ["C", 0.3333, 0.3333, 0.5413], ["C", 0.5, 0.6667, 0.5413], ["C", 0.5, 0.1667, 0.5413], ["C", 0.6667, 0.5, 0.5413], ["C", 0.8333, 0.8333, 0.5413], ["C", 0.6667, 1.0, 0.5413], ["C", 0.8333, 0.3333, 0.5413], ["C", 0.0, 0.6667, 0.5413], ["C", 0.0, 0.1667, 0.5413], ["Si", 0.1667, 0.5, 0.4991], ["Si", 0.3333, 0.8333, 0.4991], ["Si", 0.1667, 1.0, 0.4991], ["Si", 0.3333, 0.3333, 0.4991], ["Si", 0.5, 0.6667, 0.4991], ["Si", 0.5, 0.1667, 0.4991], ["Si", 0.6667, 0.5, 0.4991], ["Si", 0.8333, 0.8333, 0.4991], ["Si", 0.6667, 1.0, 0.4991], ["Si", 0.8333, 0.3333, 0.4991], ["Si", 0.0, 0.6667, 0.4991], ["Si", 0.0, 0.1667, 0.4991], ["C", 0.1667, 0.6667, 0.485], ["C", 0.3333, 0.0, 0.485], ["C", 0.1667, 0.1667, 0.485], ["C", 0.3333, 0.5, 0.485], ["C", 0.5, 0.8333, 0.485], ["C", 0.5, 0.3333, 0.485], ["C", 0.6667, 0.6667, 0.485], ["C", 0.8333, 0.0, 0.485], ["C", 0.6667, 0.1667, 0.485], ["C", 0.8333, 0.5, 0.485], ["C", 0.0, 0.8333, 0.485], ["C", 0.0, 0.3333, 0.485], ["Si", 0.1667, 0.6667, 0.4429], ["Si", 0.3333, 0.0, 0.4429], ["Si", 0.1667, 0.1667, 0.4429], ["Si", 0.3333, 0.5, 0.4429], ["Si", 0.5, 0.8333, 0.4429], ["Si", 0.5, 0.3333, 0.4429], ["Si", 0.6667, 0.6667, 0.4429], ["Si", 0.8333, 0.0, 0.4429], ["Si", 0.6667, 0.1667, 0.4429], ["Si", 0.8333, 0.5, 0.4429], ["Si", 0.0, 0.8333, 0.4429], ["Si", 0.0, 0.3333, 0.4429], ["C", 1.0, 0.5, 0.429], ["C", 0.1667, 0.8333, 0.429], ["C", 0.0, 0.0, 0.429], ["C", 0.1667, 0.3333, 0.429], ["C", 0.3333, 0.6667, 0.429], ["C", 0.3333, 0.1667, 0.429], ["C", 0.5, 0.5, 0.429], ["C", 0.6667, 0.8333, 0.429], ["C", 0.5, 1.0, 0.429], ["C", 0.6667, 0.3333, 0.429], ["C", 0.8333, 0.6667, 0.429], ["C", 0.8333, 0.1667, 0.429], ["Si", 1.0, 0.5, 0.3867], ["Si", 0.1667, 0.8333, 0.3867], ["Si", 0.0, 0.0, 0.3867], ["Si", 0.1667, 0.3333, 0.3867], ["Si", 0.3333, 0.6667, 0.3867], ["Si", 0.3333, 0.1667, 0.3867], ["Si", 0.5, 0.5, 0.3867], ["Si", 0.6667, 0.8333, 0.3867], ["Si", 0.5, 1.0, 0.3867], ["Si", 0.6667, 0.3333, 0.3867], ["Si", 0.8333, 0.6667, 0.3867], ["Si", 0.8333, 0.1667, 0.3867], ["C", 0.1667, 0.6667, 0.3727], ["C", 0.3333, 0.0, 0.3727], ["C", 0.1667, 0.1667, 0.3727], ["C", 0.3333, 0.5, 0.3727], ["C", 0.5, 0.8333, 0.3727], ["C", 0.5, 0.3333, 0.3727], ["C", 0.6667, 0.6667, 0.3727], ["C", 0.8333, 0.0, 0.3727], ["C", 0.6667, 0.1667, 0.3727], ["C", 0.8333, 0.5, 0.3727], ["C", 0.0, 0.8333, 0.3727], ["C", 0.0, 0.3333, 0.3727], ["H", 0.1667, 0.6667, 0.3488], ["H", 0.3333, 0.0, 0.3488], ["H", 0.1667, 0.1667, 0.3488], ["H", 0.3333, 0.5, 0.3488], ["H", 0.5, 0.8333, 0.3488], ["H", 0.5, 0.3333, 0.3488], ["H", 0.6667, 0.6667, 0.3488], ["H", 0.8333, 0.0, 0.3488], ["H", 0.6667, 0.1667, 0.3488], ["H", 0.8333, 0.5, 0.3488], ["H", 0.0, 0.8333, 0.3488], ["H", 0.0, 0.3333, 0.3488], ["Si", 0.9944, 0.5006, 0.9989], ["Si", 0.1666, 0.8364, 0.0003], ["Si", 0.9987, 0.0024, 0.9994], ["Si", 0.1679, 0.3348, 0.0007], ["Si", 0.3263, 0.6658, 0.9976], ["Si", 0.333, 0.1696, 0.0002], ["Si", 0.5004, 0.51, 0.9996], ["Si", 0.6648, 0.8385, 0.0], ["Si", 0.4946, 1.0, 0.0013], ["Si", 0.6651, 0.338, 0.0005], ["Si", 0.831, 0.668, 0.0001], ["Si", 0.8298, 0.1669, 0.9994], ["C", 0.1626, 0.6675, 0.0132], ["C", 0.3309, 0.0021, 0.0148], ["C", 0.1657, 0.1671, 0.0141], ["C", 0.3308, 0.5034, 0.0139], ["C", 0.4945, 0.8324, 0.0135], ["C", 0.4978, 0.338, 0.0135], ["C", 0.6681, 0.6729, 0.0145], ["C", 0.8329, 0.0035, 0.0139], ["C", 0.6641, 0.1675, 0.0135], ["C", 0.8317, 0.5024, 0.0146], ["C", 0.9994, 0.8356, 0.0134], ["C", 0.9973, 0.334, 0.0131], ["Si", 0.166, 0.6666, 0.0556], ["Si", 0.3327, 0.0001, 0.0566], ["Si", 0.1665, 0.1666, 0.0561], ["Si", 0.333, 0.501, 0.0558], ["Si", 0.4985, 0.8324, 0.0558], ["Si", 0.4995, 0.3345, 0.0558], ["Si", 0.6671, 0.6678, 0.0561], ["Si", 0.8335, 0.0007, 0.056], ["Si", 0.6666, 0.1667, 0.056], ["Si", 0.8333, 0.5007, 0.0562], ["Si", 0.9998, 0.8336, 0.0559], ["Si", 0.9993, 0.3334, 0.0557], ["C", 0.1667, 0.5, 0.0701], ["C", 0.3333, 0.8333, 0.0701], ["C", 0.1667, 1.0, 0.0701], ["C", 0.3333, 0.3333, 0.0701], ["C", 0.5, 0.6667, 0.0701], ["C", 0.5, 0.1667, 0.0701], ["C", 0.6667, 0.5, 0.0701], ["C", 0.8333, 0.8333, 0.0701], ["C", 0.6667, 1.0, 0.0701], ["C", 0.8333, 0.3333, 0.0701], ["C", 0.0, 0.6667, 0.0701], ["C", 0.0, 0.1667, 0.0701], ["Si", 0.1667, 0.5, 0.1124], ["Si", 0.3333, 0.8333, 0.1124], ["Si", 0.1667, 1.0, 0.1124], ["Si", 0.3333, 0.3333, 0.1124], ["Si", 0.5, 0.6667, 0.1124], ["Si", 0.5, 0.1667, 0.1124], ["Si", 0.6667, 0.5, 0.1124], ["Si", 0.8333, 0.8333, 0.1124], ["Si", 0.6667, 1.0, 0.1124], ["Si", 0.8333, 0.3333, 0.1124], ["Si", 0.0, 0.6667, 0.1124], ["Si", 0.0, 0.1667, 0.1124], ["C", 0.1667, 0.6667, 0.1264], ["C", 0.3333, 0.0, 0.1264], ["C", 0.1667, 0.1667, 0.1264], ["C", 0.3333, 0.5, 0.1264], ["C", 0.5, 0.8333, 0.1264], ["C", 0.5, 0.3333, 0.1264], ["C", 0.6667, 0.6667, 0.1264], ["C", 0.8333, 0.0, 0.1264], ["C", 0.6667, 0.1667, 0.1264], ["C", 0.8333, 0.5, 0.1264], ["C", 0.0, 0.8333, 0.1264], ["C", 0.0, 0.3333, 0.1264], ["Si", 0.1667, 0.6667, 0.1685], ["Si", 0.3333, 0.0, 0.1685], ["Si", 0.1667, 0.1667, 0.1685], ["Si", 0.3333, 0.5, 0.1685], ["Si", 0.5, 0.8333, 0.1685], ["Si", 0.5, 0.3333, 0.1685], ["Si", 0.6667, 0.6667, 0.1685], ["Si", 0.8333, 0.0, 0.1685], ["Si", 0.6667, 0.1667, 0.1685], ["Si", 0.8333, 0.5, 0.1685], ["Si", 0.0, 0.8333, 0.1685], ["Si", 0.0, 0.3333, 0.1685], ["C", 1.0, 0.5, 0.1825], ["C", 0.1667, 0.8333, 0.1825], ["C", 0.0, 0.0, 0.1825], ["C", 0.1667, 0.3333, 0.1825], ["C", 0.3333, 0.6667, 0.1825], ["C", 0.3333, 0.1667, 0.1825], ["C", 0.5, 0.5, 0.1825], ["C", 0.6667, 0.8333, 0.1825], ["C", 0.5, 1.0, 0.1825], ["C", 0.6667, 0.3333, 0.1825], ["C", 0.8333, 0.6667, 0.1825], ["C", 0.8333, 0.1667, 0.1825], ["Si", 1.0, 0.5, 0.2247], ["Si", 0.1667, 0.8333, 0.2247], ["Si", 0.0, 0.0, 0.2247], ["Si", 0.1667, 0.3333, 0.2247], ["Si", 0.3333, 0.6667, 0.2247], ["Si", 0.3333, 0.1667, 0.2247], ["Si", 0.5, 0.5, 0.2247], ["Si", 0.6667, 0.8333, 0.2247], ["Si", 0.5, 1.0, 0.2247], ["Si", 0.6667, 0.3333, 0.2247], ["Si", 0.8333, 0.6667, 0.2247], ["Si", 0.8333, 0.1667, 0.2247], ["C", 0.1667, 0.6667, 0.2388], ["C", 0.3333, 0.0, 0.2388], ["C", 0.1667, 0.1667, 0.2388], ["C", 0.3333, 0.5, 0.2388], ["C", 0.5, 0.8333, 0.2388], ["C", 0.5, 0.3333, 0.2388], ["C", 0.6667, 0.6667, 0.2388], ["C", 0.8333, 0.0, 0.2388], ["C", 0.6667, 0.1667, 0.2388], ["C", 0.8333, 0.5, 0.2388], ["C", 0.0, 0.8333, 0.2388], ["C", 0.0, 0.3333, 0.2388], ["H", 0.1667, 0.6667, 0.2627], ["H", 0.3333, 0.0, 0.2627], ["H", 0.1667, 0.1667, 0.2627], ["H", 0.3333, 0.5, 0.2627], ["H", 0.5, 0.8333, 0.2627], ["H", 0.5, 0.3333, 0.2627], ["H", 0.6667, 0.6667, 0.2627], ["H", 0.8333, 0.0, 0.2627], ["H", 0.6667, 0.1667, 0.2627], ["H", 0.8333, 0.5, 0.2627], ["H", 0.0, 0.8333, 0.2627], ["H", 0.0, 0.3333, 0.2627], ["O", 0.8359, 0.9255, 0.8464], ["O", 0.0611, 0.4086, 0.9124], ["O", 0.5815, 0.0308, 0.7197], ["Ge", 0.6314, 0.998, 0.7544], ["Zr", 0.6802, 0.1263, 0.6813], ["Zr", 0.9849, 0.1057, 0.7335], ["O", 0.542, 0.6138, 0.7832], ["O", 0.752, 0.3145, 0.7005], ["Ge", 0.8877, 0.0826, 0.8684], ["Ge", 0.4802, 0.4629, 0.8888], ["Zr", 0.1838, 0.6853, 0.678], ["O", 0.9844, 0.6562, 0.9187], ["O", 0.1781, 0.8511, 0.9624], ["O", 0.783, 0.4515, 0.8763], ["O", 0.1236, 0.1632, 0.6955], ["O", 0.9954, 0.2244, 0.8427], ["O", 0.9662, 0.0916, 0.9031], ["O", 0.3183, 0.6701, 0.649], ["O", 0.055, 0.5194, 0.836], ["Zr", 0.2278, 0.7057, 0.8454], ["Zr", 0.1566, 0.2061, 0.8115], ["O", 0.7341, 0.0932, 0.8797], ["O", 0.2705, 0.6419, 0.7167], ["Ge", 0.6471, 0.5277, 0.7816], ["Ge", 0.9503, 0.3494, 0.8195], ["Ge", 0.2467, 0.9597, 0.8029], ["O", 0.844, 0.1693, 0.6461], ["O", 0.6608, 0.8568, 0.964], ["O", 0.2924, 0.0, 0.7629], ["O", 0.9851, 0.4967, 0.9624], ["O", 0.5981, 0.5705, 0.8592], ["O", 0.7967, 0.6519, 0.7634], ["Zr", 0.3178, 0.0834, 0.8754], ["Zr", 0.7847, 0.4747, 0.9305], ["Ge", 0.3193, 0.0143, 0.9425], ["O", 0.135, 0.3171, 0.6484], ["O", 0.6964, 0.4759, 0.8164], ["O", 0.5735, 0.706, 0.7004], ["Zr", 0.204, 0.026, 0.6826], ["O", 0.1678, 0.3229, 0.9645], ["Ge", 0.7547, 0.564, 0.8521], ["O", 0.996, 0.9995, 0.9628], ["O", 0.1819, 0.9848, 0.9134], ["O", 0.167, 0.8397, 0.6499], ["O", 0.8011, 0.0165, 0.758], ["O", 0.795, 0.7865, 0.9121], ["O", 0.9265, 0.7201, 0.8488], ["O", 0.5605, 0.3423, 0.771], ["O", 0.0652, 0.9447, 0.8036], ["O", 0.5349, 0.1831, 0.8566], ["O", 0.8709, 0.3794, 0.7858], ["Zr", 0.0507, 0.4563, 0.7593], ["O", 0.3679, 0.1509, 0.7089], ["O", 0.5611, 0.8541, 0.9124], ["O", 0.123, 0.0706, 0.8544], ["O", 0.1607, 0.1716, 0.7657], ["O", 0.5221, 0.5175, 0.6499], ["O", 0.4128, 0.5626, 0.905], ["O", 0.4789, 0.0021, 0.9642], ["Zr", 0.0109, 0.2371, 0.9355], ["O", 0.3345, 0.1602, 0.9635], ["O", 0.8343, 0.669, 0.9633], ["O", 0.3878, 0.6712, 0.8326], ["O", 0.6772, 0.3163, 0.6464], ["Zr", 0.9315, 0.7129, 0.7286], ["Ge", 0.7083, 0.2507, 0.874], ["O", 0.685, 0.8244, 0.6483], ["O", 0.4405, 0.0511, 0.9119], ["O", 0.2603, 0.8032, 0.7988], ["Zr", 0.8134, 0.4816, 0.6741], ["Zr", 0.626, 0.0333, 0.9297], ["O", 0.0049, 0.0088, 0.6483], ["O", 0.4001, 0.4235, 0.7359], ["O", 0.2391, 0.7138, 0.8891], ["O", 0.7242, 0.2636, 0.9138], ["Zr", 0.9718, 0.8394, 0.932], ["O", 0.989, 0.5941, 0.7009], ["O", 0.3597, 0.1502, 0.8118], ["O", 0.8121, 0.6547, 0.6464], ["O", 0.3602, 0.2844, 0.8814], ["O", 0.5939, 0.086, 0.784], ["O", 0.3325, 0.3918, 0.8165], ["O", 0.0692, 0.665, 0.7548], ["O", 0.7521, 0.6124, 0.6983], ["Zr", 0.3599, 0.2262, 0.7469], ["O", 0.5101, 0.5446, 0.9648], ["O", 0.2727, 0.5684, 0.7726], ["O", 0.0042, 0.9171, 0.7209], ["O", 0.3061, 0.6624, 0.9612], ["Ge", 0.659, 0.6708, 0.67], ["O", 0.7724, 0.2669, 0.8355], ["Zr", 0.4391, 0.6225, 0.7328], ["Zr", 0.5916, 0.6939, 0.9312], ["Ge", 0.3768, 0.5639, 0.8032], ["O", 0.4848, 0.8171, 0.7576], ["O", 0.3165, 0.1477, 0.6482], ["Ge", 0.9852, 0.9008, 0.84], ["O", 0.2238, 0.857, 0.7067], ["O", 0.0019, 0.5213, 0.6481], ["O", 0.617, 0.4947, 0.9159], ["O", 0.5233, 0.013, 0.6497], ["O", 0.6739, 0.3485, 0.9647], ["O", 0.0676, 0.3235, 0.7941], ["O", 0.8239, 0.1592, 0.9615], ["Ge", 0.9976, 0.1578, 0.6669], ["Zr", 0.2819, 0.8091, 0.7488], ["O", 0.0261, 0.3125, 0.7317], ["Zr", 0.5945, 0.2355, 0.8082], ["Zr", 0.1553, 0.6113, 0.927], ["O", 0.2401, 0.9122, 0.8456], ["O", 0.8565, 0.0903, 0.6952]]}, "structure_after_r2scan": {"lattice_angstrom": [[9.228, 5.328, 0.0], [-9.228, 5.328, 0.0], [0.0, 0.0, 44.819]], "sites_fractional": [["Si", 0.0014, 0.5013, 0.6106], ["Si", 0.1689, 0.833, 0.6124], ["Si", 0.0011, 0.9986, 0.6107], ["Si", 0.1631, 0.3298, 0.6119], ["Si", 0.334, 0.6654, 0.6123], ["Si", 0.3318, 0.1622, 0.6123], ["Si", 0.5038, 0.5001, 0.6129], ["Si", 0.6702, 0.8299, 0.6118], ["Si", 0.505, 0.9994, 0.6132], ["Si", 0.6663, 0.3278, 0.6101], ["Si", 0.8307, 0.6635, 0.6098], ["Si", 0.8348, 0.1663, 0.6095], ["C", 0.1684, 0.6673, 0.5975], ["C", 0.3361, 0.9978, 0.5984], ["C", 0.1672, 0.1656, 0.5974], ["C", 0.3337, 0.4973, 0.5993], ["C", 0.5024, 0.8315, 0.5988], ["C", 0.499, 0.3311, 0.5986], ["C", 0.6662, 0.6644, 0.5964], ["C", 0.8344, 0.9983, 0.5972], ["C", 0.6673, 0.1631, 0.5966], ["C", 0.8334, 0.4981, 0.5968], ["C", 0.0012, 0.8316, 0.5982], ["C", 0.0007, 0.3345, 0.5969], ["Si", 0.1672, 0.6672, 0.5554], ["Si", 0.334, 0.9993, 0.5559], ["Si", 0.1669, 0.1667, 0.5554], ["Si", 0.3334, 0.4993, 0.5561], ["Si", 0.5004, 0.8331, 0.556], ["Si", 0.4993, 0.333, 0.5558], ["Si", 0.666, 0.6661, 0.555], ["Si", 0.8332, 0.9993, 0.5551], ["Si", 0.6664, 0.1655, 0.555], ["Si", 0.8333, 0.4996, 0.555], ["Si", 0.0006, 0.8332, 0.5554], ["Si", 0.0002, 0.3339, 0.555], ["C", 0.1667, 0.5, 0.5413], ["C", 0.3333, 0.8333, 0.5413], ["C", 0.1667, 1.0, 0.5413], ["C", 0.3333, 0.3333, 0.5413], ["C", 0.5, 0.6667, 0.5413], ["C", 0.5, 0.1667, 0.5413], ["C", 0.6667, 0.5, 0.5413], ["C", 0.8333, 0.8333, 0.5413], ["C", 0.6667, 1.0, 0.5413], ["C", 0.8333, 0.3333, 0.5413], ["C", 0.0, 0.6667, 0.5413], ["C", 0.0, 0.1667, 0.5413], ["Si", 0.1667, 0.5, 0.4991], ["Si", 0.3333, 0.8333, 0.4991], ["Si", 0.1667, 1.0, 0.4991], ["Si", 0.3333, 0.3333, 0.4991], ["Si", 0.5, 0.6667, 0.4991], ["Si", 0.5, 0.1667, 0.4991], ["Si", 0.6667, 0.5, 0.4991], ["Si", 0.8333, 0.8333, 0.4991], ["Si", 0.6667, 1.0, 0.4991], ["Si", 0.8333, 0.3333, 0.4991], ["Si", 0.0, 0.6667, 0.4991], ["Si", 0.0, 0.1667, 0.4991], ["C", 0.1667, 0.6667, 0.485], ["C", 0.3333, 0.0, 0.485], ["C", 0.1667, 0.1667, 0.485], ["C", 0.3333, 0.5, 0.485], ["C", 0.5, 0.8333, 0.485], ["C", 0.5, 0.3333, 0.485], ["C", 0.6667, 0.6667, 0.485], ["C", 0.8333, 0.0, 0.485], ["C", 0.6667, 0.1667, 0.485], ["C", 0.8333, 0.5, 0.485], ["C", 0.0, 0.8333, 0.485], ["C", 0.0, 0.3333, 0.485], ["Si", 0.1667, 0.6667, 0.4429], ["Si", 0.3333, 0.0, 0.4429], ["Si", 0.1667, 0.1667, 0.4429], ["Si", 0.3333, 0.5, 0.4429], ["Si", 0.5, 0.8333, 0.4429], ["Si", 0.5, 0.3333, 0.4429], ["Si", 0.6667, 0.6667, 0.4429], ["Si", 0.8333, 0.0, 0.4429], ["Si", 0.6667, 0.1667, 0.4429], ["Si", 0.8333, 0.5, 0.4429], ["Si", 0.0, 0.8333, 0.4429], ["Si", 0.0, 0.3333, 0.4429], ["C", 1.0, 0.5, 0.429], ["C", 0.1667, 0.8333, 0.429], ["C", 0.0, 0.0, 0.429], ["C", 0.1667, 0.3333, 0.429], ["C", 0.3333, 0.6667, 0.429], ["C", 0.3333, 0.1667, 0.429], ["C", 0.5, 0.5, 0.429], ["C", 0.6667, 0.8333, 0.429], ["C", 0.5, 1.0, 0.429], ["C", 0.6667, 0.3333, 0.429], ["C", 0.8333, 0.6667, 0.429], ["C", 0.8333, 0.1667, 0.429], ["Si", 1.0, 0.5, 0.3867], ["Si", 0.1667, 0.8333, 0.3867], ["Si", 0.0, 0.0, 0.3867], ["Si", 0.1667, 0.3333, 0.3867], ["Si", 0.3333, 0.6667, 0.3867], ["Si", 0.3333, 0.1667, 0.3867], ["Si", 0.5, 0.5, 0.3867], ["Si", 0.6667, 0.8333, 0.3867], ["Si", 0.5, 1.0, 0.3867], ["Si", 0.6667, 0.3333, 0.3867], ["Si", 0.8333, 0.6667, 0.3867], ["Si", 0.8333, 0.1667, 0.3867], ["C", 0.1667, 0.6667, 0.3727], ["C", 0.3333, 0.0, 0.3727], ["C", 0.1667, 0.1667, 0.3727], ["C", 0.3333, 0.5, 0.3727], ["C", 0.5, 0.8333, 0.3727], ["C", 0.5, 0.3333, 0.3727], ["C", 0.6667, 0.6667, 0.3727], ["C", 0.8333, 0.0, 0.3727], ["C", 0.6667, 0.1667, 0.3727], ["C", 0.8333, 0.5, 0.3727], ["C", 0.0, 0.8333, 0.3727], ["C", 0.0, 0.3333, 0.3727], ["H", 0.1667, 0.6667, 0.3488], ["H", 0.3333, 0.0, 0.3488], ["H", 0.1667, 0.1667, 0.3488], ["H", 0.3333, 0.5, 0.3488], ["H", 0.5, 0.8333, 0.3488], ["H", 0.5, 0.3333, 0.3488], ["H", 0.6667, 0.6667, 0.3488], ["H", 0.8333, 0.0, 0.3488], ["H", 0.6667, 0.1667, 0.3488], ["H", 0.8333, 0.5, 0.3488], ["H", 0.0, 0.8333, 0.3488], ["H", 0.0, 0.3333, 0.3488], ["Si", 0.995, 0.5, 0.9994], ["Si", 0.1672, 0.835, 0.0008], ["Si", 0.9997, 0.0011, 0.9996], ["Si", 0.1691, 0.3341, 0.0008], ["Si", 0.3266, 0.6644, 0.9978], ["Si", 0.334, 0.1682, 0.0001], ["Si", 0.5011, 0.5085, 0.9991], ["Si", 0.6647, 0.8378, 0.9999], ["Si", 0.4953, 0.9988, 0.0021], ["Si", 0.6656, 0.3365, 0.0008], ["Si", 0.8322, 0.6675, 0.9999], ["Si", 0.8319, 0.166, 0.9997], ["C", 0.1633, 0.6665, 0.0133], ["C", 0.3316, 0.0013, 0.015], ["C", 0.1667, 0.1664, 0.014], ["C", 0.3322, 0.5025, 0.0137], ["C", 0.495, 0.8312, 0.0136], ["C", 0.4984, 0.3372, 0.0133], ["C", 0.6685, 0.6722, 0.0139], ["C", 0.8334, 0.0018, 0.0138], ["C", 0.6655, 0.1667, 0.0135], ["C", 0.8321, 0.5018, 0.0146], ["C", 0.0, 0.8346, 0.0135], ["C", 0.9988, 0.3337, 0.0131], ["Si", 0.166, 0.6663, 0.0558], ["Si", 0.3327, 0.0001, 0.0567], ["Si", 0.1668, 0.1664, 0.0561], ["Si", 0.3333, 0.5008, 0.0558], ["Si", 0.4985, 0.8319, 0.056], ["Si", 0.4994, 0.3344, 0.0558], ["Si", 0.6671, 0.6677, 0.0559], ["Si", 0.8335, 0.0002, 0.056], ["Si", 0.6669, 0.1666, 0.0561], ["Si", 0.8333, 0.5007, 0.0563], ["Si", 0.9998, 0.8334, 0.056], ["Si", 0.9995, 0.3333, 0.0558], ["C", 0.1667, 0.5, 0.0701], ["C", 0.3333, 0.8333, 0.0701], ["C", 0.1667, 1.0, 0.0701], ["C", 0.3333, 0.3333, 0.0701], ["C", 0.5, 0.6667, 0.0701], ["C", 0.5, 0.1667, 0.0701], ["C", 0.6667, 0.5, 0.0701], ["C", 0.8333, 0.8333, 0.0701], ["C", 0.6667, 1.0, 0.0701], ["C", 0.8333, 0.3333, 0.0701], ["C", 0.0, 0.6667, 0.0701], ["C", 0.0, 0.1667, 0.0701], ["Si", 0.1667, 0.5, 0.1124], ["Si", 0.3333, 0.8333, 0.1124], ["Si", 0.1667, 1.0, 0.1124], ["Si", 0.3333, 0.3333, 0.1124], ["Si", 0.5, 0.6667, 0.1124], ["Si", 0.5, 0.1667, 0.1124], ["Si", 0.6667, 0.5, 0.1124], ["Si", 0.8333, 0.8333, 0.1124], ["Si", 0.6667, 1.0, 0.1124], ["Si", 0.8333, 0.3333, 0.1124], ["Si", 0.0, 0.6667, 0.1124], ["Si", 0.0, 0.1667, 0.1124], ["C", 0.1667, 0.6667, 0.1264], ["C", 0.3333, 0.0, 0.1264], ["C", 0.1667, 0.1667, 0.1264], ["C", 0.3333, 0.5, 0.1264], ["C", 0.5, 0.8333, 0.1264], ["C", 0.5, 0.3333, 0.1264], ["C", 0.6667, 0.6667, 0.1264], ["C", 0.8333, 0.0, 0.1264], ["C", 0.6667, 0.1667, 0.1264], ["C", 0.8333, 0.5, 0.1264], ["C", 0.0, 0.8333, 0.1264], ["C", 0.0, 0.3333, 0.1264], ["Si", 0.1667, 0.6667, 0.1685], ["Si", 0.3333, 0.0, 0.1685], ["Si", 0.1667, 0.1667, 0.1685], ["Si", 0.3333, 0.5, 0.1685], ["Si", 0.5, 0.8333, 0.1685], ["Si", 0.5, 0.3333, 0.1685], ["Si", 0.6667, 0.6667, 0.1685], ["Si", 0.8333, 0.0, 0.1685], ["Si", 0.6667, 0.1667, 0.1685], ["Si", 0.8333, 0.5, 0.1685], ["Si", 0.0, 0.8333, 0.1685], ["Si", 0.0, 0.3333, 0.1685], ["C", 1.0, 0.5, 0.1825], ["C", 0.1667, 0.8333, 0.1825], ["C", 0.0, 0.0, 0.1825], ["C", 0.1667, 0.3333, 0.1825], ["C", 0.3333, 0.6667, 0.1825], ["C", 0.3333, 0.1667, 0.1825], ["C", 0.5, 0.5, 0.1825], ["C", 0.6667, 0.8333, 0.1825], ["C", 0.5, 1.0, 0.1825], ["C", 0.6667, 0.3333, 0.1825], ["C", 0.8333, 0.6667, 0.1825], ["C", 0.8333, 0.1667, 0.1825], ["Si", 1.0, 0.5, 0.2247], ["Si", 0.1667, 0.8333, 0.2247], ["Si", 0.0, 0.0, 0.2247], ["Si", 0.1667, 0.3333, 0.2247], ["Si", 0.3333, 0.6667, 0.2247], ["Si", 0.3333, 0.1667, 0.2247], ["Si", 0.5, 0.5, 0.2247], ["Si", 0.6667, 0.8333, 0.2247], ["Si", 0.5, 1.0, 0.2247], ["Si", 0.6667, 0.3333, 0.2247], ["Si", 0.8333, 0.6667, 0.2247], ["Si", 0.8333, 0.1667, 0.2247], ["C", 0.1667, 0.6667, 0.2388], ["C", 0.3333, 0.0, 0.2388], ["C", 0.1667, 0.1667, 0.2388], ["C", 0.3333, 0.5, 0.2388], ["C", 0.5, 0.8333, 0.2388], ["C", 0.5, 0.3333, 0.2388], ["C", 0.6667, 0.6667, 0.2388], ["C", 0.8333, 0.0, 0.2388], ["C", 0.6667, 0.1667, 0.2388], ["C", 0.8333, 0.5, 0.2388], ["C", 0.0, 0.8333, 0.2388], ["C", 0.0, 0.3333, 0.2388], ["H", 0.1667, 0.6667, 0.2627], ["H", 0.3333, 0.0, 0.2627], ["H", 0.1667, 0.1667, 0.2627], ["H", 0.3333, 0.5, 0.2627], ["H", 0.5, 0.8333, 0.2627], ["H", 0.5, 0.3333, 0.2627], ["H", 0.6667, 0.6667, 0.2627], ["H", 0.8333, 0.0, 0.2627], ["H", 0.6667, 0.1667, 0.2627], ["H", 0.8333, 0.5, 0.2627], ["H", 0.0, 0.8333, 0.2627], ["H", 0.0, 0.3333, 0.2627], ["O", 0.8628, 0.9171, 0.8483], ["O", 0.0541, 0.3949, 0.914], ["O", 0.5853, 0.0133, 0.72], ["Ge", 0.6394, 0.9766, 0.7539], ["Zr", 0.6824, 0.1121, 0.6814], ["Zr", 0.9984, 0.0971, 0.7331], ["O", 0.5579, 0.5974, 0.7825], ["O", 0.7523, 0.3005, 0.7], ["Ge", 0.9205, 0.0742, 0.8708], ["Ge", 0.503, 0.458, 0.888], ["Zr", 0.1853, 0.6739, 0.6775], ["O", 0.9904, 0.654, 0.9183], ["O", 0.1788, 0.8485, 0.963], ["O", 0.8031, 0.4377, 0.8758], ["O", 0.1303, 0.1586, 0.6947], ["O", 0.0236, 0.2144, 0.8445], ["O", 0.0092, 0.0847, 0.904], ["O", 0.3217, 0.6664, 0.6485], ["O", 0.0777, 0.5043, 0.8331], ["Zr", 0.2458, 0.6915, 0.8449], ["Zr", 0.1758, 0.1902, 0.811], ["O", 0.7809, 0.1007, 0.8859], ["O", 0.2815, 0.6328, 0.7154], ["Ge", 0.666, 0.5141, 0.7814], ["Ge", 0.967, 0.3264, 0.821], ["Ge", 0.2699, 0.9483, 0.8027], ["O", 0.8455, 0.1654, 0.6465], ["O", 0.6588, 0.8565, 0.9635], ["O", 0.3058, 0.9829, 0.7622], ["O", 0.984, 0.4977, 0.9628], ["O", 0.6218, 0.562, 0.8581], ["O", 0.8139, 0.6394, 0.7627], ["Zr", 0.3393, 0.072, 0.876], ["Zr", 0.7955, 0.4659, 0.932], ["Ge", 0.3247, 0.0079, 0.9435], ["O", 0.1369, 0.3146, 0.6483], ["O", 0.72, 0.4654, 0.816], ["O", 0.5824, 0.6959, 0.7003], ["Zr", 0.2054, 0.0166, 0.6821], ["O", 0.1708, 0.3245, 0.9644], ["Ge", 0.7767, 0.5518, 0.8519], ["O", 0.9993, 0.0006, 0.9627], ["O", 0.1936, 0.9758, 0.9132], ["O", 0.1682, 0.8328, 0.6501], ["O", 0.8115, 0.0008, 0.7565], ["O", 0.8034, 0.7923, 0.9124], ["O", 0.9493, 0.7078, 0.8485], ["O", 0.5837, 0.3299, 0.7707], ["O", 0.0869, 0.9333, 0.8039], ["O", 0.5548, 0.1608, 0.8566], ["O", 0.873, 0.3493, 0.7878], ["Zr", 0.0562, 0.4384, 0.7614], ["O", 0.3706, 0.1334, 0.7089], ["O", 0.5646, 0.8478, 0.9112], ["O", 0.149, 0.0593, 0.8543], ["O", 0.1778, 0.158, 0.765], ["O", 0.5243, 0.5156, 0.6496], ["O", 0.4297, 0.556, 0.9024], ["O", 0.4783, 0.996, 0.965], ["Zr", 0.0166, 0.2215, 0.9362], ["O", 0.3368, 0.1557, 0.9633], ["O", 0.8387, 0.6696, 0.963], ["O", 0.406, 0.6585, 0.8316], ["O", 0.6752, 0.3176, 0.6461], ["Zr", 0.9475, 0.7058, 0.7277], ["Ge", 0.7261, 0.2374, 0.8756], ["O", 0.6872, 0.8215, 0.6483], ["O", 0.4458, 0.0357, 0.9129], ["O", 0.273, 0.786, 0.798], ["Zr", 0.8149, 0.4716, 0.6742], ["Zr", 0.629, 0.0207, 0.9317], ["O", 0.0051, 0.0047, 0.648], ["O", 0.414, 0.4064, 0.7354], ["O", 0.2417, 0.694, 0.8885], ["O", 0.7166, 0.2503, 0.915], ["Zr", 0.9806, 0.8403, 0.9319], ["O", 0.9924, 0.5765, 0.7011], ["O", 0.3844, 0.1396, 0.8099], ["O", 0.8144, 0.651, 0.6466], ["O", 0.3923, 0.2771, 0.8807], ["O", 0.6063, 0.0649, 0.7841], ["O", 0.3484, 0.3775, 0.8154], ["O", 0.0778, 0.645, 0.7549], ["O", 0.7642, 0.6083, 0.6985], ["Zr", 0.3786, 0.2114, 0.7474], ["O", 0.5117, 0.5412, 0.964], ["O", 0.2816, 0.5453, 0.7723], ["O", 0.0122, 0.9105, 0.7192], ["O", 0.3059, 0.6586, 0.9612], ["Ge", 0.6674, 0.6671, 0.669], ["O", 0.7915, 0.2425, 0.8374], ["Zr", 0.4434, 0.6021, 0.7315], ["Zr", 0.5989, 0.6899, 0.9306], ["Ge", 0.3936, 0.5498, 0.8023], ["O", 0.4935, 0.7959, 0.7569], ["O", 0.3154, 0.1425, 0.6482], ["Ge", 0.0096, 0.8895, 0.8405], ["O", 0.2162, 0.8384, 0.7076], ["O", 0.0025, 0.5162, 0.6477], ["O", 0.6392, 0.4997, 0.9155], ["O", 0.5261, 0.0096, 0.6495], ["O", 0.6742, 0.3445, 0.965], ["O", 0.0713, 0.2924, 0.7938], ["O", 0.8308, 0.1569, 0.9616], ["Ge", 0.0024, 0.1546, 0.6667], ["Zr", 0.2893, 0.7904, 0.7484], ["O", 0.0379, 0.306, 0.732], ["Zr", 0.624, 0.2228, 0.8079], ["Zr", 0.1545, 0.6014, 0.9274], ["O", 0.2668, 0.9027, 0.845], ["O", 0.8645, 0.0854, 0.6955]]}, "definitions": "The barrier for holes is the channel's valence edge less the insulator's, and that for electrons is the insulator's conduction edge less the channel's. By our own rule, the glass's valence edge passes over one filled level for every 20 anions, which in oxides usually puts it 0.2 to 0.7 eV under the highest, and with nitrogen can put it further. Its conduction edge passes over up to as many empty levels that are spread over fewer than ten atoms.", "run_times": ["r²SCAN and HSE06 on the channel's crystal (8 atoms): 8 s on 16 vCPUs (Intel Xeon).", "melt, quench and vibrations of the glass with PET-MAD, 6 runs (105 atoms): 1,960 to 2,184 s each on 4 vCPUs (AMD EPYC).", "r²SCAN relaxation of the glass in the DFT code, 6 runs (105 atoms): 187 to 581 s each on 16 vCPUs (AMD EPYC, Intel Xeon).", "levels of the glass in the DFT code, once with HSE06 and twice with dielectric-dependent PBE0, 6 runs (105 atoms): 316 to 490 s each on 16 vCPUs (AMD EPYC).", "melt and quench of the insulator on the channel with PET-MAD, 10 runs (279 atoms): 527 to 1,954 s each on 16 vCPUs (AMD EPYC, Intel Xeon).", "r²SCAN relaxation of the stack in the DFT code, 10 runs (375 atoms): 231 to 490 s each on 16 vCPUs (Intel Xeon)."]}